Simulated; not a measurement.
{"formula": "BiTaO4", "space_group": "Pnna", "property": "a calculation that gave no result", "of": {"calculation": "a search for hops corrected by DFT", "settings": {"ion": "Bi", "by": "interstitial", "directions": 1}}, "method": {"name": "a search for hops corrected by DFT, for the crystal as relaxed in r²SCAN", "program": "UPET 0.3.1, and the DFT code"}, "notes": ["The remaining notes are on the crystal's structure and ground state.", "With spin–orbit coupling a gap in r²SCAN is usually too narrow, so it needn't be nearer the real one than the gap without."], "structure": {"cell": {"a": 5.66, "b": 11.801, "c": 4.985}, "sites": [["Bi", "4c", 0.25, 0, 0.2209], ["Ta", "4d", 0.6361, 0.25, 0.25], ["O", "8e", 0.0849, 0.0977, 0.9123], ["O", "8e", 0.1435, 0.6959, 0.0058]], "relaxed_in": "r²SCAN", "starting_structure": "a measured one from the Crystallography Open Database"}, "ground_state": {"method": "r²SCAN", "program": "dft", "energy_above_hull_meV_per_atom": 0, "magnetic_order": "none"}, "notes_on_the_results": {"notes": ["No barrier is given for interstitial Bi, since DFT didn't settle the saddle in 10 steps from the learned potential's structure. The search ran in the learned potential PET-MAD, in a supercell of 48 atoms that repeats every 7.5 Å, with the crystal's lattice held. The interstitial is made by adding Bi³⁺, against a uniform background charge. A real interstitial may take a lower charge than that. As the potential relaxes it in this supercell, without DFT, the interstitial is spread out, with 3 Bi atoms off their sites in place of 2, whose sites span 3.97 Å. Energies are counted from the interstitial's lowest form, and the potential's values, in the same supercell, are in brackets. Those, and the lengths of the hops, come from structures that the potential relaxed and DFT didn't. The hop calculated in r²SCAN is one in which 4 atoms move together, by 1.34, 1.34, 1.14 and 1.14 Å, with its saddle at 0.20 eV (0.56). DFT's steps broke off before they had settled the saddle at 0.20 eV, so that energy is only the last step's, and is no result. The potential's own energies, on structures that it relaxed and DFT didn't, give 0.56 eV in this supercell. Taken as they stand, DFT's give a path along a at 0.20 eV. That figure comes from a run that broke down, so it is no result. The potential's own figures are also in doubt, since the top of a hop that may decide the barrier changes from 0.56 to 0.09 eV between supercells of 48 and 288 atoms. So large a fall of the potential's barrier probably isn't an effect of the cell's size. In 16 of 18 such falls that we tested, the saddle had slid off as it was relaxed again in the larger cell. Within one search, any second potential only recalculates the energies, with no atom moved, and its figures aren't given here.", "In hindsight, the atoms don't move in step in the hop whose moves are 1.34, 1.34, 1.14 and 1.14 Å, though they're said to move together. At the top of its path, at least one of them has under a third of the fastest one's pace, for the length of its move.", "The remaining notes are on the crystal's structure and ground state.", "Without spin–orbit coupling, a wide gap in r²SCAN of an oxide of Bi is typically within about 10% of the measured edge of absorption."]}, "run_times": {"this_calculation": ["The learned potential PET-MAD, relaxations and nudged elastic bands for an interstitial's hops (49 atoms, at least 2 paths, minima and saddles relaxed again with 289 atoms): 14 min on 16 vCPUs (AMD EPYC).", "The learned potential PET-MAD, finite-difference Hessian to precondition DFT's steps, 2 runs (49 atoms): 26 to 52 s each on 4 vCPUs (AMD EPYC).", "r²SCAN single point, 19 runs (49 atoms, 1 k-point, charged cell): 9 to 14 s each on 4 vCPUs (AMD EPYC), summing to 3.4 min.", "Together these used 4.1 vCPU-hours."]}}